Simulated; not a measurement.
{"formula": "Y2CrPt4Ge3", "space_group": "P-4m2", "property": "electric field gradients and quadrupole couplings", "method": {"name": "r²SCAN", "program": "dft", "known_error": "In our tests on 74 crystals, none a known magnet or with a U, 83 quadrupole couplings lay typically 10% from the measured ones, but small ones can be far off, and in four salts with nearly degenerate d orbitals Fe's Mössbauer splittings were mostly 1.6 to 3 times too large."}, "notes": ["Spin–orbit coupling is left out, which can move the gradients at and beside Pt. In our tests it moved some heavy elements' by next to nothing, and Bi's in Bi₂Se₃ by over half.", "The gradients are those of the magnetic state, whose order, uneven filling of the orbitals or slight distortion can give a site a gradient or an asymmetry that the structure's symmetry forbids.", "The remaining notes are on the crystal's structure and ground state.", "r²SCAN puts the magnetic metals Cr, Fe and Co too low in energy beside many of their compounds, so one that has been made can seem unstable, most of all where that element is among its competing phases.", "r²SCAN can give a metal moments that are too large, or that the real one lacks, and can choose the wrong order."], "caution": "Some of these results are doubtful; see the notes after them.", "structure": {"cell": {"a": 4.181, "c": 10.494}, "sites": [["Y", "2g", 0, 0.5, 0.2536], ["Cr", "1a", 0, 0, 0], ["Pt", "1c", 0.5, 0.5, 0.5], ["Pt", "1d", 0, 0, 0.5], ["Pt", "2g", 0, 0.5, 0.8629], ["Ge", "1b", 0.5, 0.5, 0], ["Ge", "2g", 0, 0.5, 0.635]], "relaxed_in": "r²SCAN", "starting_structure": "a calculated one from the Alexandria database"}, "values": {"sites": null}, "ground_state": {"method": "r²SCAN", "program": "dft", "energy_above_hull_meV_per_atom": 57, "magnetic_order": "antiferromagnetic"}, "notes_on_the_results": {"notes": ["The gradients are for atoms at rest. Vzz is the tensor's principal value of largest size, in 10²¹ V/m², and η its asymmetry. A site's number counts its element's sites in the structure's order. None is given as a value, since a gradient at Pt didn't settle.", "At Pt1, Vzz = −2.50 along c and η = 0.", "The gradient at Pt2 didn't settle, since its Vzz of about −0.01 changes by 0.11 on a coarser mesh of k-points.", "At Pt3, Vzz = +12.5 at right angles to c and η = 0.70.", "By Löwdin's projections, Pt1's d orbitals hold 9.01 electrons, and dxy + dx²−y² − (dxz + dyz)/2 − dz² is 0.00, with z along the axis of Vzz; Pt3's d orbitals hold 8.96 electrons, and dxy + dx²−y² − (dxz + dyz)/2 − dz² is −0.03, with z along the axis of Vzz. These counts move charge from anions to cations, so they compare only between sites with like neighbours, and to about 0.03 electron. A positive imbalance makes Vzz more positive, but uneven p orbitals, which aren't counted, often outweigh it.", "Vzz at other sites: Y −2.87 (with η = 0.93, so of unsure sign), Cr −1.02, Ge1 +2.73, Ge2 −3.82.", "At another element's site that isn't called unsure, a coarser mesh of k-points may change the gradient by up to a quarter, or by 0.04 × 10²¹ V/m² where it is small."]}, "run_times": {"this_property": ["r²SCAN single point with electric field gradients, 2 runs (20 atoms, spin-polarised, 800 eV cutoff): 75 s (243 k-points) and 1.8 min (512 k-points) on 16 vCPUs (AMD EPYC).", "r²SCAN single point (20 atoms, 243 k-points, spin-polarised): 59 s on 16 vCPUs (Intel Xeon).", "Together these used 64 vCPU-minutes."]}}